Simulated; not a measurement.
{"formula": "CsPdHBr6", "space_group": "P-1", "property": "band gap", "method": {"name": "HSE06, without phonons or spin–orbit coupling, but for the values that name the coupling", "program": "dft", "known_error": "In our tests on nine compounds of Pd, Pt or Ir without moments, none an oxide, fluoride or chloride, HSE06 missed the measured gap by 0.3 eV on average, either way."}, "notes": ["HSE06's band edges were sought on its k-mesh, at points where the ground state's bands lie at or near their edges, and where its own levels pointed to a narrower gap. So a place that symmetry doesn't fix is usually taken from those bands, and is only rough.", "Coordinates of k are in the reciprocal axes of the conventional cell."], "structure": {"cell": {"a": 6.365, "b": 6.706, "c": 7.848, "alpha": 102.62, "beta": 106.36, "gamma": 112.61}, "sites": [["Cs", "1a", 0, 0, 0], ["Pd", "1g", 0, 0.5, 0.5], ["H", "1h", 0.5, 0.5, 0.5], ["Br", "2i", 0.0862, 0.5784, 0.2237], ["Br", "2i", 0.3635, 0.8828, 0.7207], ["Br", "2i", 0.2688, 0.3104, 0.542]], "relaxed_in": "r²SCAN+rVV10", "starting_structure": "a calculated one from the Alexandria database"}, "values": {"band_gap_eV": 1.33, "gap_type": "indirect", "valence_top_at": "near k = (0.11, 0.1, −0.09)", "conduction_bottom_at": "zone-boundary point k = (0.5, 0, 0)", "least_direct_gap_eV": 1.51, "least_direct_gap_at": "zone-boundary point k = (0.5, −0.5, 0)", "band_gap_with_spin_orbit_eV": 1.33}, "ground_state": {"method": "r²SCAN+rVV10", "program": "dft", "energy_above_hull_meV_per_atom": 54, "band_gap_eV": 0.69, "magnetic_order": "none"}, "notes_on_the_results": {"notes": ["Spin–orbit coupling doesn't change the gap in r²SCAN on this structure, and so is taken not to change HSE06's."]}, "run_times": {"this_property": ["HSE06 single point with band energies (9 atoms, 64 k-points, bands at 6 k-points): 23 s on 32 vCPUs (Intel Xeon).", "r²SCAN single point (9 atoms, 48 k-points): 14 s on 4 vCPUs (Intel Xeon).", "r²SCAN single point (9 atoms, 144 k-points): 10 s on 16 vCPUs (Intel Xeon).", "r²SCAN single point with band energies, 3 runs (9 atoms, 100 k-points): from 4 s (bands at 30 k-points) to 14 s (bands at 69 k-points) on 16 vCPUs, summing to 31 s.", "r²SCAN+SOC single point with band energies (9 atoms, 64 k-points, with a search for the band edges over many further k-points): 23 s on 16 vCPUs (Intel Xeon).", "Together these used 30 vCPU-minutes.", "Of these, the runs added for a study of the band edges with spin–orbit coupling (methods run: r²SCAN, r²SCAN+SOC) used 18 vCPU-minutes.", "A calculation may also rest on runs that weren't added for it."]}}